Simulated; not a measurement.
{"title": "Later ligand exchange, on hydroxylated α-Al₂O₃(0001), with 15.3 bridging OH per nm²: first SiH₂Cl₂ binds at O–H and loses Cl as HCl; then the grafted group loses Cl as HCl to another O–H; and in this step the grafted group loses H as H₂ to another O–H", "sort": "later ligand exchange", "process": "Steps of this sort occur in a precursor's half-cycle of atomic layer deposition. These molecules and this surface are one of many combinations that were calculated for comparison, and need not be a working process.", "equation": "O–H* + (O)₂SiH₂* → (O)₃SiH* + H₂", "notation": "A star marks what is bound to the surface. The atoms before a grafted atom count the surface's hydrogens that its ligands have taken, and it may be bonded to more.", "surface": "hydroxylated α-Al₂O₃(0001), with 15.3 bridging OH per nm², carrying the product of O–H* + SiH₂Cl₂ → O–SiH₂Cl* + HCl, and then of O–H* + O–SiH₂Cl* → (O)₂SiH₂* + HCl. Its Si atom is bonded to two O of the face's own", "molecules": ["SiH₂Cl₂, dichlorosilane (DCS)", "H₂, hydrogen"], "series": [{"series": "on several surfaces: first SiH₂Cl₂ binds at X–H and loses Cl as HCl; then the grafted group loses Cl as HCl to another X–H; and in this step the grafted group loses H as H₂ to another X–H", "what_changes": "the surface", "here": "hydroxylated α-Al₂O₃(0001), with 15.3 bridging OH per nm²"}], "method": {"slab": "The slab was cut from the bulk crystal, with 4 Al–O₃–Al layers, of which the lowest is held. Each outer Al was replaced by three H. Its back is bare and relaxed. The cell has r²SCAN+rVV10's own lattice constants. For this record DFT relaxed all but the 35 held atoms of the slab's 155 (Al₄₉SiH₂₁O₈₄), in a periodic cell of 12.58 by 12.58 Å at 120° (1.37 nm²) that is 27.5 Å high. Any DFT that went into making the slab beforehand, as for its lattice constants, was done in our DFT code, another plane-wave PAW code.", "dft": "Plane-wave PAW DFT in VASP 6.6.1, with a cutoff of 500 eV, the Γ point alone, Gaussian smearing of 0.01 eV and a dipole correction. Each gas is one molecule in a box, at the same cutoff. The PAW datasets are VASP's Al, H_GW, O_GW_new and Si, whose projectors are applied in real space on slabs. Structures were converged on r²SCAN+rVV10's own forces, to 0.03 eV/Å unless a doubt says otherwise, by our optimiser, in which a learned potential only chooses the next point. Each energy is then a single point from a fresh start, with its total moment held at a whole number. Where a closed shell on a slab had orbitals that polarise easily, or a narrow gap, a start with opposed moments was tried too, and a triplet if that won, if the gap was narrow or, in r²SCAN+rVV10, if one atom had filled and empty levels close together. A molecule with a small gap was tried at other total moments. Other methods began from r²SCAN+rVV10's moments, and on a slab kept an open shell's total. The lowest state is given, and that search can miss a lower one. The values in HSE06-D3(BJ), rev-vdW-DF2 and RPBE are such single points on r²SCAN+rVV10's structures, and not those methods' own minima or saddles. RPBE has no dispersion term, so can put a state that dispersion binds, as it does a large adsorbed molecule, far too high. Short launches in RPBE start each run, seed its spins, and print the charges of r²SCAN+rVV10's orbitals, which they then hold still. Their energies and forces, of which VASP can warn, aren't used.", "search": "Paths were searched with the potential PET-MAD (PET-MAD-S 1.6, learned from r²SCAN without spin), with D3(BJ) added. From 18 choices of reacting atoms it relaxed 221 poses with the bonds half made, tried to climb from 27 of them to saddles, and drove the bonds from 20 other starts, and found 38 paths, repeats included. The choices were of these sorts: at an OH bonded to two Al, with that group's own hydrogen; at an OH bonded to two Al, with the proton of a neighbour, an OH bonded to two Al. A second learned potential made 148 further searches for saddles. 9 of the lowest paths were then tried in DFT. The record gives one that runs downhill from the gas if there is one, and otherwise the lowest, preferring those without side reactions. Each saddle has a negative curvature in DFT, and was followed down on both sides. A lower path, or another reaction altogether, may exist.", "zero_point_terms": "They are harmonic, from the vibrations of 14 atoms at and around the reacting bonds, with all the others held. Each is for r²SCAN+rVV10's own states, and needn't suit a method whose value is between others. DFT's are from central differences of 0.03 Å, which soften the turning of an X–H, so that a free H₂'s or HF's reads up to about 200i cm⁻¹. "}, "known_errors": ["This sort of step missed our check against measurements. Against 4 measured apparent activation energies, of silanes with silica's OH and of water with Al–CH₃, with zero-point terms added, r²SCAN+rVV10 was off by 0.27 eV on average (31% of their mean size), and too low in 2. On the same structures the error was 0.26 eV (30%) in HSE06-D3(BJ), 0.28 eV (33%) in rev-vdW-DF2, 0.48 eV (56%) in RPBE. Of 5 differences over 0.3 eV between those cases, r²SCAN+rVV10 had the right sign in 3, and was off by 0.45 eV (55%) on average. One reference was measured in supercritical CO₂, and one is our slope through two measured rates. No barrier of a metal precursor, or on a nitride, was checked. As a rough test of energies, one molecule's ligand exchanges in r²SCAN+rVV10 released this share of a whole cycle's measured heat, which includes the film's condensation: 72% for Al₂O₃. These checks, and any counts of repeated searches, are from calculations in our DFT code, another code. On our DFT code's structures for 81 cases, VASP's barriers and energies differed from that code's by a mean 0.016 eV in r²SCAN+rVV10 (1.4% of their mean size), by 0.009 eV or less in HSE06-D3(BJ) and RPBE (under 1%), and by 0.031 eV in rev-vdW-DF2 (3%). In the 38 quickest of 64 cases that were repeated whole, r²SCAN+rVV10's values differed by a median 0.013 eV (1%). But three of those searches ended with another path or site, and had values up to fourfold, or 1.5 eV, apart.", "In 97 random steps of this kind, searched with one potential, a second search with twice the tries found a path more than 0.1 eV lower, or one with no barrier, in 16, where barriers averaged 0.9 eV. Three slower ones hadn't ended, and neither search can find a mechanism that wasn't among its routes.", "In our DFT code, a finer k-mesh moved barriers and reaction energies by under 0.01 eV on average (under 1%), and by 0.17 eV at most.", "Energies are electronic ones, extrapolated to no smearing, with no zero-point, thermal or entropy terms and no spin–orbit coupling. They hold for this slab and coverage, and the slab's size wasn't varied for this case."], "reacting_bonds": {"site_and_mechanism": "at an OH bonded to two Al, with the proton of a neighbour, an OH bonded to two Al", "bonds_to_form": ["H140–H155", "Si153–O133"], "bonds_to_break": ["O122–H140", "Si153–H155"], "pairs_that_the_search_drew_together": ["H147–O122"], "bonds_free_to_break_or_stay": ["O133–H147"]}, "outcome": "One saddle was found on the path.", "values": [{"quantity": "barrier", "definition": "The energy of the saddle less that of the surface before the step.", "eV": {"r²SCAN+rVV10": 1.33, "HSE06-D3(BJ)": 1.32, "rev-vdW-DF2": 1.23, "RPBE": 1.32}, "agreement": "The slab's 3 methods with dispersion span 0.10 eV, or 8% of r²SCAN+rVV10's value.", "zero_point_term_to_add_eV": {"r²SCAN+rVV10": -0.13}}, {"quantity": "reverse barrier", "definition": "The energy of the saddle less that of the path's end.", "eV": {"r²SCAN+rVV10": 1.63, "HSE06-D3(BJ)": 1.6, "rev-vdW-DF2": 1.55, "RPBE": 1.71}, "agreement": "The slab's 3 methods with dispersion span 0.08 eV, or 5% of r²SCAN+rVV10's value.", "zero_point_term_to_add_eV": {"r²SCAN+rVV10": 0.06}}, {"quantity": "reaction energy", "definition": "The energy of the products apart less that of the surface before the step. It's negative where the step releases energy. The surface after was relaxed from this path's end, and may not be in its lowest form.", "eV": {"r²SCAN+rVV10": -0.22, "HSE06-D3(BJ)": -0.18, "rev-vdW-DF2": -0.24, "RPBE": -0.41}, "agreement": "The slab's 3 methods with dispersion agree on the sign, and span 0.06 eV, or 27% of r²SCAN+rVV10's value. RPBE, without dispersion, has the same sign as r²SCAN+rVV10.", "zero_point_term_to_add_eV": {"r²SCAN+rVV10": -0.25}}, {"quantity": "reaction energy before anything leaves", "definition": "The energy of the path's end less that of the surface before the step.", "eV": {"r²SCAN+rVV10": -0.29, "HSE06-D3(BJ)": -0.27, "rev-vdW-DF2": -0.31, "RPBE": -0.38}, "agreement": "The slab's 3 methods with dispersion agree on the sign, and span 0.04 eV, or 14% of r²SCAN+rVV10's value. RPBE, without dispersion, has the same sign as r²SCAN+rVV10.", "zero_point_term_to_add_eV": {"r²SCAN+rVV10": -0.2}}, {"quantity": "desorption energy of what leaves", "definition": "The energy of the products apart less that of the path's end. It includes the surface's relaxation afterwards, and no barrier to it was searched for.", "eV": {"r²SCAN+rVV10": 0.07, "HSE06-D3(BJ)": 0.1, "rev-vdW-DF2": 0.08, "RPBE": -0.02}, "agreement": "The slab's 3 methods with dispersion agree on the sign, and span 0.03 eV.", "zero_point_term_to_add_eV": {"r²SCAN+rVV10": -0.06}}], "rate_constants": {"about": "log₁₀ of rates in s⁻¹ over one saddle at one site, by harmonic transition-state theory. Each takes its method's energies, and r²SCAN+rVV10's quantum vibrations of the atoms that the zero-point terms cover, with those under 50 cm⁻¹ raised to that. The spread is that of the methods with dispersion. It isn't the whole error, since tunnelling, other paths, anharmonic motion and the other atoms' entropy are left out. None is given where a barrier is too low for the theory, or from a molecule that the method binds by under 3kT. They haven't been checked against measurements, and aren't rates of growth or etching.", "tables": [{"of": "From the surface before the step over the saddle.", "rates": [{"celsius": 100, "log10_per_second": {"r²SCAN+rVV10": -3.7, "HSE06-D3(BJ)": -3.5, "rev-vdW-DF2": -2.3, "RPBE": -3.6}, "spread_in_decades": 1.4}, {"celsius": 200, "log10_per_second": {"r²SCAN+rVV10": -0.3, "HSE06-D3(BJ)": -0.1, "rev-vdW-DF2": 0.8, "RPBE": -0.2}, "spread_in_decades": 1.1}, {"celsius": 300, "log10_per_second": {"r²SCAN+rVV10": 2.0, "HSE06-D3(BJ)": 2.1, "rev-vdW-DF2": 2.9, "RPBE": 2.1}, "spread_in_decades": 0.9}, {"celsius": 400, "log10_per_second": {"r²SCAN+rVV10": 3.5, "HSE06-D3(BJ)": 3.6, "rev-vdW-DF2": 4.3, "RPBE": 3.6}, "spread_in_decades": 0.8}]}]}, "notes": ["A separate search over sites and conformers found no product of this equation alone that lies more than 0.05 eV below this path's.", "HSE06-D3(BJ)'s exact exchange is on VASP's coarser grid (PRECFOCK = Fast). "], "states": {"about": "All of these are r²SCAN+rVV10's, unless a key names another method. An atom's number is its place in the cell, and a bonded neighbour is any atom within about 1.3 times the sum of the covalent radii, which at a saddle can be a mere contact. Energies count from the surface before the step, with any arriving gas far away. An imaginary wavenumber is from DFT's curvature along a direction that the optimiser's model gave, so its size is roughly a lower limit. Stiff vibrations are the harmonic ones above 1300 cm⁻¹, of the atoms around the reacting bonds alone. A slab's gap and edges are those of the whole thin slab at its k-points, surface states and underside included, so they aren't the material's own. Where a molecule has no bound empty level, its LUMO is a state of its box. The dipole is the whole cell's, and is positive where its positive end is on top. Bader's charges are from VASP's smooth valence density, in basins that critic2 found, and in tests lay up to 0.23 e from those of our DFT code (about 6% of Si's, and 10% of H's). ", "in_order": [{"state": "the surface before the step", "is": "a minimum", "energy_eV": 0.0, "lengths_Å": {"H140–H155": 4.8, "Si153–O133": 2.89, "O122–H140": 0.96, "Si153–H155": 1.48, "H147–O122": 1.94, "O133–H147": 0.97}, "stiff_vibrations_per_cm": [2179, 2219, 3548, 3860], "bonded_neighbours_Å": {"O122": "H140 0.96, Al108 1.83, Al101 1.94", "O133": "H147 0.97, Al107 1.82, Al105 1.88", "H140": "O122 0.96", "H147": "O133 0.97", "Si153": "H155 1.48, H154 1.49, O114 1.63, O121 1.65, Al100 2.64", "H155": "Si153 1.48"}, "bader_charges_e": {"O122": -1.47, "O133": -1.52, "H140": 0.64, "H147": 0.67, "Si153": 2.93, "H155": -0.67}, "gap_eV": {"r²SCAN+rVV10": 5.23, "HSE06-D3(BJ)": 5.87}, "band_edges_from_the_vacuum_eV": {"r²SCAN+rVV10": {"highest_filled": -5.93, "lowest_empty": -0.7}, "HSE06-D3(BJ)": {"highest_filled": -6.71, "lowest_empty": -0.84}}, "dipole_e_Å": 0.57}, {"state": "the path's start", "is": "a minimum", "energy_eV": 0.03, "lengths_Å": {"H140–H155": 3.18, "Si153–O133": 2.87, "O122–H140": 0.96, "Si153–H155": 1.48, "H147–O122": 1.9, "O133–H147": 0.97}}, {"state": "the saddle", "is": "a saddle", "energy_eV": 1.33, "lengths_Å": {"H140–H155": 1.63, "Si153–O133": 1.77, "O122–H140": 0.99, "Si153–H155": 1.58, "H147–O122": 1.15, "O133–H147": 1.35}, "angles_deg": {"O122–H140–H155": 129, "Si153–H155–H140": 114, "H155–Si153–O133": 92, "H147–O133–Si153": 89}, "imaginary_wavenumber_per_cm": 532, "stiff_vibrations_per_cm": [1417, 1679, 1750, 2093, 3385], "bonded_neighbours_Å": {"O122": "H140 0.99, H147 1.15, Al108 1.88, Al101 2.07", "O133": "Si153 1.77, Al107 1.92, Al105 2.15", "H140": "O122 0.99", "H147": "O122 1.15", "Si153": "H154 1.50, H155 1.58, O114 1.67, O133 1.77, O121 1.80, Al107 2.66", "H155": "Si153 1.58"}, "bader_charges_e": {"O122": -1.46, "O133": -1.59, "H140": 0.68, "H147": 0.65, "Si153": 3.0, "H155": -0.7}, "gap_eV": {"r²SCAN+rVV10": 4.47, "HSE06-D3(BJ)": 5.05}, "dipole_e_Å": 0.19}, {"state": "the path's end", "is": "a minimum", "energy_eV": -0.29, "lengths_Å": {"H140–H155": 0.75, "Si153–O133": 1.64, "O122–H140": 2.57, "Si153–H155": 4.07, "H147–O122": 0.96, "O133–H147": 2.11}, "stiff_vibrations_per_cm": [2287, 3807, 4310], "bonded_neighbours_Å": {"O122": "H147 0.96, Al108 1.81, Al101 1.89", "O133": "Si153 1.64, Al107 1.90, Al105 2.08", "H140": "H155 0.75", "H147": "O122 0.96", "Si153": "H154 1.47, O114 1.61, O133 1.64, O121 1.65, Al107 2.49, Al100 2.65", "H155": "H140 0.75"}, "bader_charges_e": {"O122": -1.49, "O133": -1.65, "H140": 0.04, "H147": 0.63, "Si153": 3.07, "H155": -0.04}, "gap_eV": {"r²SCAN+rVV10": 5.41, "HSE06-D3(BJ)": 6.2}, "dipole_e_Å": 0.42}, {"state": "the surface after the step", "is": "a minimum", "lengths_Å": {"Si153–O133": 1.64, "H147–O122": 0.96, "O133–H147": 2.12}, "stiff_vibrations_per_cm": [2284, 3815], "bonded_neighbours_Å": {"O122": "H147 0.96, Al108 1.80, Al101 1.89", "O133": "Si153 1.64, Al107 1.90, Al105 2.08", "H147": "O122 0.96", "Si153": "H154 1.47, O114 1.61, O133 1.64, O121 1.65, Al107 2.49, Al100 2.64"}, "bader_charges_e": {"O122": -1.49, "O133": -1.65, "H147": 0.64, "Si153": 3.07}, "gap_eV": {"r²SCAN+rVV10": 5.4, "HSE06-D3(BJ)": 6.17}, "band_edges_from_the_vacuum_eV": {"r²SCAN+rVV10": {"highest_filled": -6.12, "lowest_empty": -0.72}, "HSE06-D3(BJ)": {"highest_filled": -6.88, "lowest_empty": -0.7}}, "dipole_e_Å": 0.42}, {"state": "the leaving gas", "is": "a molecule of H₂", "lengths_Å": {"H140–H155": 0.74}, "stiff_vibrations_per_cm": [4382], "bonded_neighbours_Å": {"H140": "H155 0.74", "H155": "H140 0.74"}, "bader_charges_e": {"H140": 0.0, "H155": 0.0}, "homo_lumo_gap_eV": {"r²SCAN+rVV10": 10.86, "HSE06-D3(BJ)": 11.46}}]}, "structures": {"about": "Positions in Å of the reacting groups and the atoms that hold them, with the vacuum along +z. The slab is periodic in its plane, so two bonded atoms may be printed a cell apart. The minima and saddles are r²SCAN+rVV10's.", "the path's start": "Al100 1.83 5.18 11.30; Al101 0.90 9.83 11.39; Al105 -2.71 6.78 11.36; Al107 -0.88 4.73 11.72; Al108 -1.82 9.37 11.72; O114 1.61 6.63 12.69; O121 0.60 4.40 12.75; O122 -0.28 8.85 12.56; O133 -1.33 6.28 12.54; H140 -0.11 9.06 13.48; H147 -0.67 6.99 12.57; Si153 1.13 5.55 13.82; H154 2.14 5.06 14.79; H155 0.04 6.11 14.65", "the saddle": "Al100 1.80 5.16 11.43; Al101 0.93 9.82 11.32; Al105 -2.72 6.79 11.35; Al107 -0.89 4.72 11.66; Al108 -1.86 9.40 11.70; O114 1.60 6.62 12.65; O121 0.54 4.49 12.67; O122 -0.32 8.70 12.53; O133 -1.07 6.35 12.66; H140 -0.04 8.67 13.48; H147 -0.61 7.60 12.45; Si153 0.38 6.01 13.61; H154 0.37 5.23 14.89; H155 0.21 7.36 14.42", "the path's end": "Al100 1.82 5.17 11.34; Al101 0.90 9.86 11.39; Al105 -2.67 6.79 11.40; Al107 -0.94 4.64 11.64; Al108 -1.80 9.39 11.73; O114 1.50 6.71 12.64; O121 0.55 4.43 12.70; O122 -0.27 8.98 12.60; O133 -1.16 6.20 12.70; H140 -1.22 8.96 14.99; H147 -0.13 8.04 12.56; Si153 0.31 5.91 13.38; H154 0.30 6.02 14.84; H155 -1.54 8.76 15.63"}, "run_times": ["search for the lowest product with the learned potential PET-MAD and D3(BJ), 3 runs (155 to 159 atoms): 533 to 610 s each on 16 vCPUs (AMD EPYC, Intel Xeon).", "first guesses at the step's saddles with the learned potential PET-MAD and D3(BJ), 3 runs (155 to 159 atoms): 476 to 546 s each on 16 vCPUs (AMD EPYC, Intel Xeon).", "relaxations with a learned potential, and not DFT, 3 runs (153 to 157 atoms): 9 to 37 s each on one shared H100.", "checks of the proposed structures with the learned potential PET-MAD and D3(BJ), 4 runs (155 to 159 atoms): 48 to 109 s each on 8 vCPUs (AMD EPYC, Intel Xeon).", "r²SCAN+rVV10 relaxation in VASP, with the learned potential PET-MAD choosing the steps (154 atoms): 700 s on 16 vCPUs (AMD EPYC).", "r²SCAN+rVV10 single point in VASP, after a rough start in RPBE, 21 runs (153 to 157 atoms): 251 to 740 s each on 32 vCPUs (AMD EPYC, Intel Xeon).", "r²SCAN+rVV10 relaxation of a molecule in VASP, with the learned potential PET-MAD choosing the steps, 2 runs (2 to 5 atoms): 43 to 144 s each on 8 vCPUs (AMD EPYC).", "r²SCAN+rVV10 single point of a molecule in VASP, after a rough start in RPBE, 2 runs (2 to 5 atoms): 73 to 125 s each on 8 vCPUs (AMD EPYC).", "r²SCAN+rVV10 relaxation in VASP, with the learned potential PET-MAD choosing the steps, 17 runs (153 to 157 atoms): 349 to 1,053 s each on 32 vCPUs (AMD EPYC, Intel Xeon).", "relaxations with the learned potential PET-MAD and D3(BJ), 3 runs (153 to 157 atoms): 55 to 120 s each on 16 vCPUs (AMD EPYC, Intel Xeon).", "search for the step's paths with the learned potential PET-MAD and D3(BJ) (155 atoms): 3,955 s on 16 vCPUs (Intel Xeon).", "searches for saddles and their ends with a learned potential, and not DFT, 3 runs (155 atoms): 17 to 199 s each on one shared H100.", "turning groups about their bonds, with no energies: 2 s on 4 vCPUs (AMD EPYC).", "r²SCAN+rVV10 search for saddles and their ends in VASP, with the learned potential PET-MAD choosing the steps (155 atoms): 15,958 s on 32 vCPUs (AMD EPYC).", "rev-vdW-DF2 single point of a molecule in VASP, after a rough start in RPBE (2 atoms): 31 s on 8 vCPUs (AMD EPYC).", "RPBE single point of a molecule in VASP, after a rough start in RPBE (2 atoms): 17 s on 8 vCPUs (AMD EPYC).", "HSE06-D3(BJ) single point of a molecule in VASP, after a rough start in RPBE (2 atoms): 19 s on 8 vCPUs (AMD EPYC).", "rev-vdW-DF2 single point in VASP, after a rough start in RPBE, 4 runs (153 to 155 atoms): 277 to 341 s each on 16 vCPUs (AMD EPYC, Intel Xeon).", "RPBE single point in VASP, after a rough start in RPBE, 4 runs (153 to 155 atoms): 216 to 328 s each on 16 vCPUs (AMD EPYC, Intel Xeon).", "HSE06-D3(BJ) single point in VASP, after a rough start in RPBE, 4 runs (153 to 155 atoms): 628 to 951 s each on 32 vCPUs (Intel Xeon).", "r²SCAN+rVV10 force constants by finite differences in VASP, 4 runs (153 to 155 atoms): 7,851 to 10,178 s each on 32 vCPUs (AMD EPYC, Intel Xeon).", "r²SCAN+rVV10 force constants by finite differences in VASP (2 atoms): 169 s on 8 vCPUs (AMD EPYC)."]}